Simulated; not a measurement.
{"formula": "KPaSe2S", "space_group": "P4/mmm", "property": "Bader charges", "method": {"name": "r²SCAN+rVV10, with Bader's analysis of the density", "program": "our DFT code", "known_error": "In our tests on over 100 crystals, our DFT code's and VASP's mean charges of an element differed by 0.01 e in the median, and by about 0.3 e at most, in perchlorates, where our DFT code's match a calculation with all the electrons."}, "notes": ["A Bader charge is not an oxidation state: in a salt it's usually smaller, and in an alloy it also counts how the atoms share the space.", "Our own script averages the atoms' charges, and gives any maximum of the density on a bond between two like atoms of a non-metal or metalloid to those atoms.", "The values leave out spin–orbit coupling.", "The remaining notes are on the crystal's structure and ground state.", "Few compounds of Pa have been made, so a missing competing phase is likelier than usual.", "With spin–orbit coupling a gap in r²SCAN+rVV10 is usually too narrow, so it needn't be nearer the real one than the gap without."], "caution": "The crystal's structure or ground state is in some doubt; see the notes after the results.", "structure": {"cell": {"a": 5.477, "c": 5.19}, "sites": [["K", "1a", 0, 0, 0], ["Pa", "1d", 0.5, 0.5, 0.5], ["Se", "2e", 0, 0.5, 0.5], ["S", "1c", 0.5, 0.5, 0]], "relaxed_in": "r²SCAN+rVV10", "starting_structure": "a calculated one from the Alexandria database"}, "values": {"mean_charges_e": {"K": 0.87, "Pa": 2.23, "Se": -1.02, "S": -1.06}, "mean_basin_volumes_Å3": {"K": 24.4, "Pa": 19.2, "Se": 39.0, "S": 34.0}}, "ground_state": {"method": "r²SCAN+rVV10", "program": "our DFT code", "energy_above_hull_meV_per_atom": 39, "magnetic_order": "none"}, "notes_on_the_results": {"notes": ["The remaining notes are on the crystal's structure and ground state.", "At its size, the gap in r²SCAN+rVV10 is typically 20 to 40% too narrow, by our tests, and can be under half the real one."]}, "run_times": {"this_property": ["Our DFT code, r²SCAN+rVV10 single point with Bader charges (5 atoms, 250 k-points): 16 s on 4 vCPUs (Intel Xeon)."]}}